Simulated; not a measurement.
{"material": "amorphous Ge₄₀Se₅₂Te₈", "nominal_atomic_percent": {"Ge": 40.0, "Se": 52.0, "Te": 8.0}, "how_its_cells_were_made": "A learned potential (a NEP) cooled 6 melts of about 100 atoms (starting temperature 1200 K) at 0.7 K/ps, under 0.3 GPa, and another, PET-MAD, annealed them. VASP, in r²SCAN+rVV10 without spin, then relaxed each glass's atoms and volume at 0 K. The melts were cooled under a load, which was chosen to bring six trial glasses near their measured densities. So fast a quench leaves more disorder than a real glass has, and the composition may really crystallise or unmix.", "cells": 6, "density": {"method": "The volume that VASP's r²SCAN+rVV10 gave after the learned potential's quench.", "known_error": "It was about 4% under the measured density in 32 chalcogenide glasses and films.", "g_per_cm3": 4.64}, "thermal_conductivity": {"method": "Calculated by the harmonic theory of Allen and Feldman, in r²SCAN+rVV10 without spin, by our plane-wave PAW DFT code. That relaxed each cell's atoms again at its volume, to 0.003 eV/Å, and found its force constants by perturbation theory, at 300 eV and Γ. They were interpolated to 4×4×4 wavevectors, with the long-ranged forces of the Born charges. Those forces are left out in cell 1, where the filled and empty levels at that k-point, which may be a defect's, lie within 0.5 eV, and the levels there are smeared by 0.05 eV. A mode's diffusivity sums its couplings to the others by the heat flux, and we gave that sum's delta function a Gaussian's standard deviation of 0.39 to 0.41 meV, which is four spacings of the lower half of the modes. The modes have Bose–Einstein statistics, and the structure is frozen at every temperature. Anharmonicity, the long free paths of sound waves, any electrons' heat and a film's interfaces are left out.", "known_error": "It usually reads low, and it failed its check on changes. For about 35 chalcogenide glasses and films at room temperature, it gave a median of about 0.75 of the measured value, and 0.6 to 1.15 for eight in ten. Most bulk selenides read about 0.7, as did Ge₂Sb₂Te₅, the best-measured film, while one laboratory's films and two Te-rich glasses mostly read high. It followed the changes among bulk Ge–Ga–Se glasses, but among like tellurides it did worse than assuming none. Other temperatures are unchecked, and many such glasses soften or crystallise below 600 K.", "numerical_tests": "In tests on about ten chalcogenide cells, another k-point moved the value at 300 K by up to 4%, and the recommended 500 eV by about 1% at most. Leaving out the Born charges' forces lowered it by 2 to 6%. VASP's force constants, with our own sum, gave 7% more in one cell. Twice the atoms moved GeSe₂'s by −1 ± 3%.", "cautions": ["Some of these results are doubtful; see the notes after them."], "at_300_k_w_per_m_k": 0.163, "its_standard_error_over_the_cells": 0.004, "by_cell_at_300_k_w_per_m_k": {"1": 0.167, "2": 0.167, "3": 0.148, "4": 0.173, "5": 0.162, "6": 0.16}, "thermal_diffusivity_at_300_k_mm2_per_s": 0.119, "by_temperature_w_per_m_k": {"100 K": 0.146, "150 K": 0.155, "200 K": 0.159, "250 K": 0.162, "300 K": 0.163, "400 K": 0.164, "500 K": 0.165, "600 K": 0.165}, "notes_on_the_results": {"cautions": ["In cell 5, some interpolated modes away from Γ are imaginary, and are left out."]}}, "minimum_thermal_conductivity": {"method": "Cahill and Pohl's formula, for comparison, with the speeds of sound from Voigt's averages of VASP's r²SCAN+rVV10 elastic constants. For those a learned potential proposed how the ions follow a strain.", "known_error": "It reads high. For about 35 chalcogenides, the value at 300 K was a median 1.3 times the measured one, and 1.1 to 2.1 for eight in ten. Such cells' Young's moduli average about 14% under the measured ones, so the speeds are probably a little low.", "longitudinal_and_transverse_speeds_km_per_s": [2.49, 1.38], "at_300_k_w_per_m_k": 0.31, "at_high_temperature_w_per_m_k": 0.31}, "thermodynamics": {"method": "Our harmonic sums over the same r²SCAN+rVV10 modes of our DFT code, at constant volume.", "known_error": "They weren't checked against measurements. They leave out anharmonicity, expansion, the glass transition and the configurational entropy.", "heat_capacity_j_per_g_k": {"100 K": 0.216, "150 K": 0.258, "200 K": 0.278, "250 K": 0.289, "300 K": 0.295, "400 K": 0.301, "500 K": 0.305, "600 K": 0.306}, "vibrational_entropy_at_300_k_j_per_k_and_mole_of_atoms": 40.6, "zero_point_energy_mev_per_atom": 26.7}, "vibrations": {"method": "Our sums over the same harmonic r²SCAN+rVV10 modes and Allen–Feldman diffusivities of our DFT code, with the cells pooled. A participation ratio is 1 where all atoms share a mode's energy equally.", "known_error": "They weren't checked against measurements. In four cells of various glasses, VASP's wavenumbers agreed within about 5 cm⁻¹ (root mean square). So small a cell describes the lowest band poorly, and overstates a localised mode's participation ratio.", "columns": ["per cent of the modes", "their mean diffusivity in mm²/s", "per cent of the conductivity at 300 K", "their mean participation ratio at Γ", "per cent of the infrared intensity at Γ, by the Born charges of cells 2, 3, 4, 5 and 6"], "by_wavenumber_per_cm": {"0 to 20": [1.7, 0.608, 8.9, 0.33, 0.2], "20 to 40": [7.2, 0.323, 20.6, 0.46, 1.0], "40 to 60": [10.4, 0.231, 21.1, 0.47, 2.2], "60 to 80": [11.5, 0.173, 17.5, 0.48, 3.2], "80 to 100": [10.9, 0.129, 12.3, 0.45, 4.8], "100 to 120": [8.0, 0.096, 6.7, 0.39, 4.0], "120 to 140": [5.7, 0.055, 2.7, 0.26, 4.8], "140 to 160": [4.4, 0.035, 1.3, 0.17, 6.2], "160 to 180": [5.1, 0.03, 1.3, 0.15, 7.7], "180 to 200": [6.3, 0.03, 1.6, 0.16, 10.5], "200 to 220": [4.9, 0.028, 1.1, 0.14, 8.1], "220 to 240": [4.4, 0.025, 0.9, 0.12, 10.9], "240 to 260": [5.4, 0.035, 1.5, 0.15, 13.3], "260 to 280": [5.2, 0.03, 1.2, 0.14, 9.5], "280 to 300": [5.3, 0.026, 1.0, 0.13, 8.7], "300 to 320": [3.2, 0.016, 0.4, 0.09, 4.5], "320 to 340": [0.3, 0.006, 0.0, 0.05, 0.6]}}, "dielectric_response": {"method": "Perturbation theory in r²SCAN+rVV10 by our DFT code, on one shifted k-point, with the ions' part from the harmonic modes at Γ. One soft mode can dominate that part in a cell, so these are medians over cells 2, 3, 4, 5 and 6.", "known_error": "These weren't checked against measurements, and defect levels in a quenched cell's gap can inflate them. In 99 chalcogenide cells the electronic constant was a median 6% above that of a method in VASP, and the static one 9%. In cells 4 and 6, the program warned that the k-points may be too few for this response.", "electronic_dielectric_constant": 8.72, "static_dielectric_constant": 15.3, "mean_born_charges_e": {"Ge": 2.24, "Se": -1.57, "Te": -1.2}}, "run_times": ["r²SCAN+rVV10 relaxation, perturbation theory and Allen–Feldman sums in our DFT code (100 atoms): 886 s on 16 vCPUs (AMD EPYC).", "r²SCAN+rVV10 relaxation, perturbation theory with a field and Allen–Feldman sums in our DFT code, 5 runs (100 atoms): 972 to 1,163 s each on 16 vCPUs (AMD EPYC)."]}